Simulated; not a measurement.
{"film": "amorphous In₂O₃", "defect": "one added H", "method": "Plane-wave PAW DFT in VASP 6.6.1, with the potentials In_d, Ga_d_GW, Zn, O and H, at 450 eV, in a periodic amorphous cell of about 72 metal atoms, made self-consistent at the one k-point (¼, ¼, ¼). Each run begins with a rough one in PBEsol, which in a charged cell gives a BRMIX warning, as it starts from neutral atoms. Every run is a single point at a structure that r²SCAN relaxed in our DFT code, in a cell that a learned potential had quenched. A defect's structure is a minimum from a search about one site. It needn't be the lowest there, nor its charge the stable one. The cell has one defect for about 100 O, and a uniform background cancels any charge. Its O are matched to the perfect film's by the least movement, which also names any vacant site, and a distance from the defect is from the nearest of that site and its H. r²SCAN and LAK are meta-GGAs, and HSE06 is a screened hybrid. A quadrupole coupling, as NMR sees it, is C_Q = eQV_zz/h, where V_zz is the largest principal value in size of the electric field gradient at the nucleus, with the atoms at rest and no spin. η is that tensor's asymmetry, from 0 to 1, and near 1 the sign of C_Q means little. Q is 2.85783 for ²H, −25.58 for ¹⁷O, 772 for ¹¹⁵In, 107 for ⁷¹Ga and 122 for ⁶⁷Zn, in mb (Pyykkö, Mol. Phys. 116, 1328, 2018), the last good to 8%. The cores are frozen, so their polarisation is left out. The atoms described are any H, any hydroxyl's O, the nearest metal to any H on metal and, where electrons are trapped, the nearby metal or pair of metals whose spheres gain most s electrons in r²SCAN. Beside an H, those must also match the metals that hold the electrons in our DFT code. If that leaves no O or no metal, the most changed one is added, which is that within 4 Å whose 1s level the defect moves most, up or down. In, Ga and Zn count as bonded to O within 2.65, 2.35 and 2.5 Å, and to H within 2.45, 2.2 and 2.25, and H to O within 1.3.", "film's_making": "The film is modelled by 7 cubic, periodic and stoichiometric cells of 180 atoms, with no surface and no hydrogen of their own. A learned potential cooled each from a melt, at 30 K/ps from 1,900 to 700 K, at no pressure. Most compositions were cooled more slowly, but those like this one then tend to crystallise. 5 more of this film's cells were dropped for beginning to crystallise. r²SCAN relaxed the cells to zero pressure, though a cube keeps a shear stress of about 1 GPa, and aged them: it put a vacancy (neutral, and +2) or a proton at each O, or a hydride beside each metal atom, relaxed, undid that and relaxed again, and kept any form that was over 0.04 eV lower with no O–O or metal–metal bond. A wider search can still find lower ones. A sputtered or ALD film isn't made so, and its structure may differ.", "known_errors": "Against PySCF's r²SCAN with all electrons in 11 small molecules, the gradients at In, Ga and Zn were on average 10 to 12% too small with the usual potentials, and 2 to 4% with semicore ones, which free the next s and p shells. With either they were about 4% too small at O, and 3% too large at H. In four cells of amorphous InGaZnO₄, semicore potentials raised In's by 10%, Ga's by 9% and Zn's by 4%. No value here is corrected for that. In five defects' cells with the usual potentials, a cutoff of 600 eV or four k-points moved an element's in r²SCAN by under 1% on average. No larger cell was tried, and no second code has repeated a film.", "lab_check": "Against seven measured couplings of Zn, Ga and O in crystalline oxides and hydroxides, r²SCAN's median miss was 20%, which misses our bar of 15%, LAK's 20% and HSE06's 18%. r²SCAN's were 20 to 26% too small at three Ga, 43% at the one Zn, and up to 17% too large at three O. With semicore potentials, which we tried afterwards, its median miss was 18%. We found none at In or H, or in a film.", "series": "Quadrupole couplings: added H atoms in amorphous In₂O₃", "cell": {"name": "cell 4, site 143", "atoms_with_no_defect": "In72 O108", "side_Å": 13.44, "film's_density_g/cm³": 6.77}, "charge": "+1", "hydrogen_is": "a hydroxyl", "atoms_within_4_Å_of_the_defect_or_described_below,_by_their_numbers_in_this_cell,_xyz_in_Å": "H 180: 0.00 0.00 0.00; O 143: 0.39 0.38 0.83; O 85: -0.60 -0.75 -1.41; In 24: -0.09 1.18 -2.08; In 29: 0.65 -1.56 1.75; In 57: -2.56 -1.05 -0.41; O 139: -1.17 -2.41 0.84; In 67: -1.26 1.09 2.36; O 74: -1.86 1.98 -1.17; O 157: -2.77 0.48 1.05; O 161: 1.70 0.27 -2.64; In 69: 0.90 -1.71 -2.72; In 32: 3.03 1.17 1.11; O 129: -0.29 -0.43 3.45; O 179: 2.75 -0.77 2.00; O 119: 1.90 -2.95 0.49; O 162: -0.92 3.06 1.62; O 81: 2.98 2.41 -0.80; In 60: -1.09 3.75 -0.39", "nuclei": [{"nucleus": "²H of atom 180", "is": "a hydroxyl's H", "neighbours_(and_how_many_O_each_metal_has)": "nearest O at 0.995 and 1.71 Å; its O has In at 2.17 Å (6 O), In at 2.35 Å (6 O)", "C_Q_MHz": {"r²SCAN": 0.206, "LAK": 0.204, "HSE06": 0.206}, "η": {"r²SCAN": 0.09, "LAK": 0.09, "HSE06": 0.09}}, {"nucleus": "¹⁷O of atom 143", "is": "a hydroxyl's O", "neighbours_(and_how_many_O_each_metal_has)": "In at 2.17 Å (6 O), In at 2.35 Å (6 O); H at 0.995 Å", "from_the_defect_Å": 0.99, "in_the_perfect_film": "In at 2.23 Å (6 O), In at 2.24 Å (6 O), In at 2.25 Å (6 O)", "moved_from_there_Å": 0.44, "in_the_perfect_film_in_r²SCAN": {"C_Q_MHz": 2.94, "η": 0.87}, "C_Q_MHz": {"r²SCAN": -4.13, "LAK": -4.44, "HSE06": -4.17}, "η": {"r²SCAN": 0.43, "LAK": 0.37, "HSE06": 0.46}}, {"nucleus": "¹¹⁵In of atom 24", "is": "the most changed metal within 4 Å", "neighbours": "O at 2.08, 2.11, 2.11, 2.15 and 2.21 Å; nearest metal In at 3.12 Å", "from_the_defect_Å": 2.4, "in_the_perfect_film": "O at 2.10, 2.11, 2.17, 2.25, 2.36 and 2.38 Å; nearest metal In at 3.13 Å", "moved_from_there_Å": 0.55, "in_the_perfect_film_in_r²SCAN": {"C_Q_MHz": -146, "η": 0.99}, "C_Q_MHz": {"r²SCAN": 272, "LAK": 269, "HSE06": 291}, "η": {"r²SCAN": 0.54, "LAK": 0.54, "HSE06": 0.55}}], "other_atoms_within_4_Å": {"columns": "the atom (and its neighbours), its distance from the defect in Å, C_Q in MHz in the perfect film in r²SCAN, the same here in r²SCAN, LAK and HSE06, and η here in r²SCAN", "rows": ["O 85 (In3) 1.71 4.59 3.94 3.63 4.22 0.36", "In 29 (6 O) 2.44 96 -103 -98 -107 0.52", "In 57 (6 O) 2.79 129 -135 -135 -142 0.71", "O 139 (In4) 2.81 2.62 2.40 2.30 2.50 0.57", "In 67 (6 O, was 5 O) 2.89 269 177 179 185 0.91", "O 74 (In4) 2.96 3.89 4.36 4.07 4.58 0.22", "O 157 (In4) 3.00 2.81 2.79 2.66 2.87 0.43", "O 161 (In3) 3.15 5.53 5.50 5.05 5.81 0.34", "In 69 (6 O) 3.33 184 183 181 194 0.19", "In 32 (5 O, was 6 O) 3.44 -208 362 358 380 0.80", "O 129 (In4) 3.49 3.37 -2.34 -2.24 -2.45 0.90", "O 179 (In4) 3.49 -2.02 -2.31 -2.13 -2.46 0.49", "O 119 (In4) 3.54 -1.96 -2.17 -1.99 -2.33 0.66", "O 162 (In4) 3.58 -1.18 -1.05 -1.01 -1.10 0.40", "O 81 (In4) 3.92 -1.85 -2.28 -2.19 -2.39 0.38", "In 60 (5 O) 3.93 152 210 209 221 0.26"]}, "run_times": ["r²SCAN ground state, with core levels and field gradients, in VASP, 2 runs (180 to 181 atoms): 463 to 721 s each on 16 vCPUs (AMD EPYC, Intel Xeon).", "LAK ground state, with core levels and field gradients, in VASP (181 atoms): 985 s on 16 vCPUs (Intel Xeon).", "HSE06 ground state, with core levels and field gradients, in VASP (181 atoms): 2,044 s on 16 vCPUs (Intel Xeon)."]}